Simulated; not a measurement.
{"formula": "GaV4Se8", "space_group": "R3m", "property": "relaxed structure and ground state", "method": {"name": "PBE+U (U = 2.4 eV on V)", "program": "dft", "in_general": "The crystal is relaxed with density functional theory in a plane-wave PAW code, using PBE+U, with spin. That is PBE, a GGA functional, with Dudarev's U of 2.4 eV on V, 2.8 eV on Cr, 3.9 eV on Mn, 3.5 eV on Fe, 3.32 eV on Co, 6.2 eV on Ni, 4.38 eV on Mo and 6.2 eV on W. DFT starts from a learned potential's guess (PET-MAD or PET-OMat) where that lies near the starting structure, and from the starting structure too where the guess goes far. A few collinear magnetic orders are tried wherever a moment survives, and the relaxation keeps the starting symmetry unless such an order, or an order of the orbitals, lowers it. All this is at 0 K, for perfectly ordered crystals, without zero-point energy, spin–orbit coupling or long-range dispersion forces. Each U acts on the metal's d orbitals, made orthogonal to its neighbours' orbitals. The values are those that Wang et al. use (2021, Sci. Rep. 11, 15496), but we refitted V's, Cr's and Fe's to measured enthalpies, since theirs act on other orbitals and are too strong on these. With a U the d electrons can settle in several states. So where a magnetic ion's electrons have a choice of orbitals, or a magnet has little or no gap, the DFT code searches for the lowest state within the cell. Where its orbitals have less symmetry than the crystal, the atoms are free to follow.", "caveats": ["The U was chosen for oxides and halides. In our tests with r²SCAN and its own U on 17 magnetic insulators of Cr to Ni with S, Se or Te, the gaps missed the measured ones by 0.6 eV on average with that U, and by 0.7 without. Those of Cr and Mn stayed too narrow, and those of FePS₃, La₂Co₂O₃Se₂ and NiS₂ became about 1 eV too wide. It also gave gaps of about 1.5 eV to NiS, which is probably a metal (Panda et al., arXiv:1311.7443), and to FeS as it relaxed from NiS's structure, though its real form has 0.04 (quoted by Ricci and Bousquet, arXiv:1511.01327)."]}, "notes": ["The U was chosen for oxides and halides. In our tests with r²SCAN and its own U on 17 magnetic insulators of Cr to Ni with S, Se or Te, the gaps missed the measured ones by 0.6 eV on average with that U, and by 0.7 without. Those of Cr and Mn stayed too narrow, and those of FePS₃, La₂Co₂O₃Se₂ and NiS₂ became about 1 eV too wide. It also gave gaps of about 1.5 eV to NiS, which is probably a metal (Panda et al., arXiv:1311.7443), and to FeS as it relaxed from NiS's structure, though its real form has 0.04 (quoted by Ricci and Bousquet, arXiv:1511.01327)."], "caution": "Some of these results are doubtful; see the notes after them.", "values": {"volume_Å3_per_atom": 22.09, "density_g_per_cm3": 5.24, "band_gap_eV": 0.33, "least_direct_gap_eV": 0.34, "magnetic_order": "ferromagnetic", "net_spin_moment_μB_per_formula_unit": 7.0, "largest_atomic_spin_moment_μB": 1.89}, "structure": {"cell": {"a": 7.421, "c": 18.062}, "sites": [["Ga", "3a", 0, 0, 0], ["V", "3a", 0, 0, 0.3909], ["V", "9b", 0.1848, 0.8152, 0.2023], ["Se", "3a", 0, 0, 0.136], ["Se", "3a", 0, 0, 0.6262], ["Se", "9b", 0.1696, 0.8304, 0.4586], ["Se", "9b", 0.1809, 0.8191, 0.9551]], "relaxed_in": "PBE+U (U = 2.4 eV on V)", "starting_structure": "a measured one from the Crystallography Open Database", "before_relaxation": {"space_group": "F-43m", "cell": {"a": 10.135}, "sites": [["Ga", "4a", 0, 0, 0], ["V", "16e", 0.3966, 0.3966, 0.3966], ["Se", "16e", 0.1363, 0.1363, 0.1363], ["Se", "16e", 0.6322, 0.6322, 0.6322]]}}, "measured": ["Measured at an unlisted temperature, in space group F-43m: a = 10.135 Å (Haeuseler et al., International Journal of Inorganic Materials 3, 409, 2001; COD 1526225). The relaxed volume is 10.3% larger. The relaxed crystal is less symmetric than the measured one: its cell's shape differs by strains of up to 0.4%, and its atoms are displaced by up to 0.13 Å."], "notes_on_the_results": {"notes": ["Relaxed GaV₄Se₈: space group R3m, which is within 0.1 Å of space group F-43m, 13 atoms in the primitive cell, 22.09 Å³ per atom, 5.24 g/cm³", "The crystal began in space group F-43m with 13 atoms in the primitive cell, and lost some of that symmetry.", "Neighbours: Ga has 4 Se at 2.46 Å [GaSe₄ tetrahedron]. V1 and V2 have 6 Se at 2.48 to 2.69 Å and 3 V at 3.24 to 3.31 Å [VSe₆ octahedron, angles 78 to 99°]. Se1 and Se4 have 1 Ga at 2.46 Å and 3 V at 2.66 to 2.69 Å. Se2 and Se3 have 3 V at 2.48 to 2.51 Å.", "Formation energy: not given, since in PBE+U it is measured from an energy of V fitted to oxides and halides, which may not hold here. In our tests in r²SCAN+U such fitted energies put FeS₂, MoS₂, VN, WC and NiAl 0.3 to 0.6 eV per atom above their measured enthalpies.", "Energy above competing phases: not given, for the same reason.", "Magnetism: ferromagnetic, with a net moment of 7.00 μB per formula unit (μ₀M = 0.284 T). The moments within atomic spheres, whose radii are about 0.4 of each atom's shortest bond and so grow with it, are V1 1.89, V2 1.84, Se1 −0.10, Se4 −0.12, Se2 −0.23, Se3 −0.20 μB.", "This is the lowest state found from ten collinear starts. On the structure relaxed from parallel spins, rougher runs with fewer k-points give the states these energies in meV per V, by the share of pairs that are opposed: parallel, 0; none of V1–V2 at 3.24 Å, none of V2–V2 at 4.12 Å and all of V1–V2 at 4.15 Å, +7.0; none of V1–V2 at 3.24 Å, 2/3 of V2–V2 at 4.12 Å and 1/3 of V1–V2 at 4.15 Å, +8.2; all of V1–V2 at 3.24 Å, none of V2–V2 at 4.12 Å and none of V1–V2 at 4.15 Å, +128. With each relaxed and with the full k-points, the best other state lies 6.6 meV per V higher. The list leaves out further states, from +70 up.", "Occupations of the d shells' natural orbitals, out of 1 for each spin, with U = 2.4 eV on V: V1, majority 0.92, 0.69 × 2, 0.35 × 2 and minority 0.25 × 2, 0.07 × 3; V2, majority 0.91, 0.86, 0.47, 0.43, 0.29 and minority 0.26 × 2, 0.08, 0.07, 0.06.", "These electrons may settle in several states, and this is the lowest that a search found in this cell. Their orbitals have less symmetry than the starting structure, and the atoms were free to follow. A run that starts from free atoms' orbitals, with high parallel spins, ends instead in a metal. That lies 11 meV per atom above the lowest state that a search of the orbitals finds, with both on a starting guess that a learned potential had relaxed and DFT hadn't.", "Band gap (PBE+U): 0.33 eV, from the top of the valence bands at Γ in the minority spin to the bottom of the conduction bands at the zone-boundary point k = (0.5, 0, 0.5) in the other. The least direct gap within one spin is 0.34 eV, at Γ. Here k is in the reciprocal axes of the conventional cell."], "on_the_method": {"caveats": ["Formation energy: not given, since in PBE+U it is measured from an energy of V fitted to oxides and halides, which may not hold here. In our tests in r²SCAN+U such fitted energies put FeS₂, MoS₂, VN, WC and NiAl 0.3 to 0.6 eV per atom above their measured enthalpies."]}}, "run_times": {"this_calculation": ["PBE+U single point, 10 runs (13 atoms): from 10 s (50 k-points, light settings) to 1.9 min (3×3×3 k-mesh, spin-polarised) on 4 vCPUs (AMD EPYC), summing to 5.4 min.", "PBE+U single point (26 atoms, 32 k-points, spin-polarised, light settings): 27 s on 16 vCPUs (AMD EPYC).", "PBE+U search for the lowest filling of the orbitals, 3 runs (13 atoms, 2×2×2 k-mesh, spin-polarised, light settings): 8 s to 3.4 min each on 4 vCPUs (AMD EPYC), summing to 6.7 min.", "PBE+U single point, 20 runs (spin-polarised): from 9 s (13 atoms, 16 k-points, light settings) to 96 s (26 atoms, 25 k-points, light settings) on 4 vCPUs (AMD EPYC), summing to 8.1 min.", "PBE+U single point, 3 runs (26 atoms, spin-polarised): from 15 s (32 k-points, light settings) to 33 s (64 k-points) on 16 vCPUs (AMD EPYC), summing to 70 s.", "PBE+U relaxation, 6 runs (spin-polarised): from 12 s (13 atoms, 128 k-points, 2 steps) to 59 s (26 atoms, 64 k-points, 6 steps) on 16 vCPUs, summing to 3.4 min.", "PBE+U single point with band energies (13 atoms, 128 k-points, bands at 60 k-points, spin-polarised): 29 s on 16 vCPUs (Intel Xeon).", "PBE+U single point with band energies, 2 runs (13 atoms, 128 k-points, spin-polarised): 30 s (bands at 21 k-points) and 33 s (bands at 12 k-points) on 4 vCPUs (AMD EPYC).", "Together these used 2.9 vCPU-hours."]}}